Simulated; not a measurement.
{"formula": "Na2Sc(CO3)(PO4)", "space_group": "P2_1/m", "property": "refractive index and optical absorption", "method": {"name": "r²SCAN by independent particles, moved to HSE06's gap, without excitons, local fields, phonons or spin–orbit coupling", "program": "dft", "known_error": "In our tests on 54 crystals with direct gaps over 1.2 eV, it missed the refractive index measured below the gap by 3% on average, while Abbe numbers were about a quarter too high, and absorption near the edge was often only half the measured."}, "notes": ["The onsets share the error of HSE06's gap. In our tests on 19 crystals other than halides to which it gave over 6 eV, HSE06 missed the measured gap, mostly an edge of absorption, by 0.65 eV on average, and was usually too narrow.", "Coordinates of k are in the reciprocal axes of the conventional cell.", "The remaining notes are on the crystal's structure and ground state.", "The gap in r²SCAN is typically 20 to 30% too narrow, by our tests."], "values": {"refractive_index_at_long_wavelengths": 1.57, "electronic_permittivity": 2.45, "refractive_index_at_589_nm": 1.58, "refractive_index_at_589_nm_by_polarisation": {"along b": 1.54, "nearly perpendicular to the bc plane": 1.58, "at 8° from c": 1.63}, "birefringence_at_long_wavelengths": 0.085, "birefringence_at_589_nm": 0.089, "abbe_number": 60, "onset_of_direct_absorption_at_1_per_μm_eV": 6.58, "onset_above_band_gap_eV": 0.03, "onset_of_direct_absorption_at_10_per_μm_eV": 7.31, "direct_absorption_at_589_nm_per_μm": 0, "efficiency_of_an_ideal_solar_cell_0.5_μm_thick_by_direct_absorption_percent": 0.0}, "structure": {"cell": {"a": 5.217, "b": 6.675, "c": 9.025, "beta": 90.19}, "sites": [["Na", "4f", 0.2407, 0.0033, 0.2798], ["Sc", "2e", 0.2108, 0.25, 0.8612], ["C", "2e", 0.2691, 0.25, 0.5795], ["P", "2e", 0.7095, 0.25, 0.0751], ["O", "2e", 0.0434, 0.25, 0.6402], ["O", "2e", 0.306, 0.25, 0.4432], ["O", "2e", 0.4123, 0.25, 0.0629], ["O", "2e", 0.4582, 0.25, 0.6762], ["O", "2e", 0.8207, 0.25, 0.916], ["O", "4f", 0.1998, 0.5617, 0.8435]], "relaxed_in": "r²SCAN", "starting_structure": "a calculated one from the Materials Project"}, "ground_state": {"method": "r²SCAN", "program": "dft", "energy_above_hull_meV_per_atom": 20, "magnetic_order": "none"}, "notes_on_the_results": {"notes": ["Every transition is moved up by 1.52 eV, which makes the least direct gap 6.58 eV, as in HSE06. The band gap in HSE06 is 6.55 eV, and without phonons nothing is absorbed between the two.", "The transition across r²SCAN's least direct gap, at a point near k = (0.5, 0.38, −0.17), is weak: its Kane energy 2|p|²/m is 0.06 eV, as a mean over polarisations. Several states lie at each end, and the Kane energy is summed over those at one end. The first transition at that point whose mean Kane energy is 1 eV or more lies 2.10 eV higher.", "Some polarisation reaches 1 per μm at 6.58 eV, and at 6.67 eV all of them do, a spread of 0.09 eV. The first polarisation lies at 20° from a and the last at 28° from c, 82° apart.", "Up to 14 eV, the mean ε₂, smoothed by 0.1 eV, has 5 peaks, of which the lowest in energy and the most prominent are 0.26 at 6.8 eV, 1.6 at 7.8 eV, 1.7 at 8.5 eV and 3.9 at 9.8 eV."]}, "run_times": {"this_property": ["HSE06 single point with band energies (24 atoms, 18 k-points, bands at 9 k-points): 30 s on 16 vCPUs (Intel Xeon).", "r²SCAN single point with independent-particle optics (24 atoms, 75 k-points, 159 bands, k·p interpolation between the k-points): 32 s on 16 vCPUs (Intel Xeon).", "r²SCAN single point with independent-particle optics (24 atoms, 75 k-points, 1 k-point for the optics, 55 empty bands): 17 s on 16 vCPUs (Intel Xeon).", "Together these used 21 vCPU-minutes."]}}